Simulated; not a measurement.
{"case": "Ga in place of Si at the interface of C54-TiSi₂(111) on Si(001)", "method": "The results below are calculated by density functional theory, and not measured. Each follows the name of its functional. The learned potential PET-MAD relaxed 312 starting structures. From its lowest and displacements of the best, r²SCAN in our DFT code (PAW, 500 eV, Gaussian smearing of 0.1 eV) relaxed 30 to 0.02 eV/Å on a shifted 3×2 k-mesh, and gave the listed sites' values on 6×4. The slab has a dipole correction. Its two ends are held, at the distance that PET-MAD's relaxation or else the clean cell gave, unless r²SCAN's stress across it was over 0.3 GPa and so reset that. HSE06, also in our DFT code, ran on the whole cell at r²SCAN's structures. Its value is its difference from r²SCAN on 3×2, added to r²SCAN's. Taking that on 2×1 instead moves the energies and shifts that are given by up to 0.04 eV. For 5 of HSE06's sites our DFT code warned that a state with a gap or unpaired electrons might lie lower, which wasn't pursued. Band edges are the bulk crystal's in the same functional, placed in the cell by the potential at its atoms. For the lower density, only each region's lowest site, and any undistorted rival of a distorted one, were relaxed again by r²SCAN in a wider cell, with spin where they had it and values on 3×3. The meshes leave a change of under about 0.03 eV between the densities unresolved. A site has spin only where a moment is given. Nothing has spin–orbit coupling.", "check_against_measurements": "This method failed its check against measurements: r²SCAN missed 14 segregation and partition energies at silicides and germanides by 0.46 eV (root mean square), against 0.28 eV for guessing zero, though nearly all of those rest on one study each and about half weren't at equilibrium. Its shifts at the lowest site missed 22 measured changes in the effective barrier, mostly at unknown densities of dopant, by 0.26 eV, against 0.29 eV for guessing no change, and had the right sign for only 11 of the 15 that were 0.1 eV or more. No measurement tested the segregation energy from the semiconductor's interior, which site is lowest, the barriers themselves, or any value in HSE06 or at the lower density.", "numerical_checks": "In 24 cases at contacts, r²SCAN single points in VASP came within 0.08 eV of our DFT code's for one segregation energy each and any shift, and a finer k-mesh moved those by up to 0.04 eV. A longer search found no lower site for that energy but for a form of Se in Si that only a dense sheet can take. A slab thinner by a fifth moved four dopants' energies at one contact by up to 0.07 eV from the semiconductor's interior and 0.13 eV from the metal's.", "limits": "This is one ordered interface at 0 K, with one dopant atom in each cell. It has no steps, dislocations, vacancies, clusters or second phases, which can dominate a real sample, and nothing tests whether so much of the dopant would dissolve.", "interface": "Calculated figures here are r²SCAN's, unless another method is named. C54-TiSi₂ (space group Fddd, with a = 8.23, b = 4.78 and c = 8.52 Å before straining) is laid with its (111) face on Si(001), and its [1 0 −1] direction along the semiconductor's [1 1 0]. The semiconductor has r²SCAN's own lattice, and the contact is strained to fit it, by −2.5% along that direction and +1.2% across it, with a shear strain of 1.3%. That leaves it under a mean compression of 1.7 GPa, which a relaxed film lacks. That stress raises a dopant's energy inside the contact by about 0.05 eV for each 5 Å³ that it adds, and does the opposite for one that shrinks the crystal. This orientation was picked because it fits a small cell, and needn't be the one in which a real film grows. The Si ends in a plane of 6 Si, with 2 bonds between those atoms. The next plane has 1 Si, and the one over it 4 Ti and 3 Si. At the interface, 1 Si lies off the contact's own sites, and is counted with it. The bonds from the semiconductor to the contact, up to 1.2 times the sum of the covalent radii, are 19 Si–Ti of 2.52 to 3.12 Å and 5 Si–Si of 2.36 to 2.57 Å. The slab has 30 Å of the semiconductor under 16 Å of the contact. The contact's far face is held on the strained crystal's sites, and is bare. Hydrogen closes every bond of the semiconductor's far face. The learned potential PET-MAD searched over where each crystal ends and how the two lie, with single atoms of Ti and Si added or removed, and r²SCAN relaxed 10 of its lowest structures. The lowest of those was taken. Short anneals with that potential then found no lower arrangement of the same atoms. The search may have missed a lower structure, and kept only abrupt ones, so any mixing or further reaction of the two crystals is left out. The structure wasn't compared with a measured one.", "definitions": "The segregation energy is that of the cell with Ga on the lowest site found at the interface, less that with it on the lowest found in one side's interior, both in place of Si. It is negative where the dopant prefers the interface, which reaches from about 4.0 Å under the boundary to 3.9 Å over it. The boundary is the height at which Si, below, meets C54-TiSi₂. The energies in sites count from that lowest site at the interface. Every cell is neutral and has one dopant, so in an interior too the dopants form a sheet. Its carriers can pass to the other side, 1 to 2 nm away, so that reference isn't a bulk crystal's at a set Fermi level. The shift is the doped cell's barrier for electrons less the clean cell's, from the electrostatic potential at the deep atoms of each side, so that it includes any band bending in the first 1 to 2 nm. The barrier for holes changes by as much the other way. A barrier lies between the Fermi level and a band edge of bulk Si, and is negative where the Fermi level is in that band. Ga was also tried in place of Ti or as an interstitial, with DFT only where the potential put that near the lowest. Sites that replace different atoms are compared at the chemical potentials that the crystals Si and TiSi₂ set.", "warnings": ["Some of these results are doubtful; see the notes after them."], "dopant_density_in_1e14_per_cm2": 1.12, "segregation_energy_eV": {"from the interior of Si": {"r2SCAN": -0.97, "HSE06": -1.18}, "from the interior of C54-TiSi₂": {"r2SCAN": -0.73, "HSE06": -0.8}}, "electron_barrier_shift_eV": {"r2SCAN": 0.01, "HSE06": 0.01}, "lowest_site_at_the_interface": {"relaxed_in": "r2SCAN", "place": "the first atomic layer of Si", "sort": "in place of Si", "height_over_the_boundary_A": -0.5, "neighbours": "5 Si at 2.44 to 2.74 Å and 3 Ti at 2.61 to 3.02 Å", "replaces_atom": 134}, "partition_energy_eV": {"inside C54-TiSi₂ less inside Si": {"r2SCAN": -0.24, "HSE06": -0.38}}, "barriers_eV": {"r2SCAN": {"clean": {"for electrons": 0.34, "for holes": 0.44}, "doped": {"for electrons": 0.35, "for holes": 0.43}}, "HSE06": {"clean": {"for electrons": 0.49, "for holes": 0.66}, "doped": {"for electrons": 0.5, "for holes": 0.65}}}, "at_a_lower_density_in_r2SCAN": {"dopant_density_in_1e14_per_cm2": 0.56, "segregation_energy_eV": {"from the interior of Si": -0.9, "from the interior of C54-TiSi₂": -0.74}, "electron_barrier_shift_eV": 0.01, "neighbours_at_the_interface": "5 Si at 2.46 to 2.72 Å and 3 Ti at 2.62 to 3.01 Å"}, "sites": [{"relaxed_in": "r2SCAN", "place": "the interior of Si", "sort": "in place of Si", "height_over_the_boundary_A": -14.2, "neighbours": "4 Si at 2.38 Å", "replaces_atom": 87, "counts_as_the_interface": false, "energy_eV": {"r2SCAN": 0.97, "HSE06": 1.18}, "raises_the_upper_ends_levels_against_the_lowers_by_eV": {"r2SCAN": -0.46}}, {"relaxed_in": "r2SCAN", "place": "the seventh atomic layer of Si", "sort": "in place of Si", "height_over_the_boundary_A": -8.7, "neighbours": "4 Si at 2.38 Å", "replaces_atom": 80, "counts_as_the_interface": false, "energy_eV": {"r2SCAN": 0.85}, "raises_the_upper_ends_levels_against_the_lowers_by_eV": {"r2SCAN": -0.45}}, {"relaxed_in": "r2SCAN", "place": "the third atomic layer of Si", "sort": "in place of Si", "height_over_the_boundary_A": -3.2, "neighbours": "4 Si at 2.38 to 2.46 Å", "replaces_atom": 136, "counts_as_the_interface": true, "energy_eV": {"r2SCAN": 0.3, "HSE06": 0.37}, "electron_barrier_shift_eV": {"r2SCAN": 0.25, "HSE06": 0.3}}, {"relaxed_in": "r2SCAN", "place": "the second atomic layer of Si", "sort": "in place of Si", "height_over_the_boundary_A": -1.9, "neighbours": "5 Si at 2.39 to 2.79 Å and 1 Ti at 2.95 Å", "replaces_atom": 133, "counts_as_the_interface": true, "energy_eV": {"r2SCAN": 0.03, "HSE06": 0.06}, "electron_barrier_shift_eV": {"r2SCAN": 0.1, "HSE06": 0.12}}, {"relaxed_in": "r2SCAN", "place": "the first atomic layer of Si", "sort": "in place of Si", "height_over_the_boundary_A": -0.7, "neighbours": "4 Si at 2.36 to 2.64 Å and 2 Ti at 2.69 to 2.75 Å", "replaces_atom": 130, "moved_off_that_site_A": 0.5, "counts_as_the_interface": true, "energy_eV": {"r2SCAN": 0.06}, "electron_barrier_shift_eV": {"r2SCAN": 0.03}}, {"relaxed_in": "r2SCAN", "place": "the first atomic layer of Si", "sort": "in place of Si", "height_over_the_boundary_A": -0.5, "neighbours": "5 Si at 2.44 to 2.74 Å and 3 Ti at 2.61 to 3.02 Å", "replaces_atom": 134, "counts_as_the_interface": true, "energy_eV": {"r2SCAN": 0.0, "HSE06": 0.0}, "electron_barrier_shift_eV": {"r2SCAN": 0.01, "HSE06": 0.01}}, {"relaxed_in": "r2SCAN", "place": "the first atomic layer of Si", "sort": "in place of Si", "height_over_the_boundary_A": -0.4, "neighbours": "4 Si at 2.41 to 2.73 Å and 3 Ti at 2.61 to 2.88 Å", "replaces_atom": 150, "counts_as_the_interface": true, "energy_eV": {"r2SCAN": 0.05}, "electron_barrier_shift_eV": {"r2SCAN": 0.01}}, {"relaxed_in": "r2SCAN", "place": "the interior of C54-TiSi₂", "sort": "in place of Si", "height_over_the_boundary_A": 7.2, "neighbours": "5 Si at 2.52 to 2.79 Å and 5 Ti at 2.58 to 2.82 Å", "replaces_atom": 211, "counts_as_the_interface": false, "energy_eV": {"r2SCAN": 0.73, "HSE06": 0.8}}, {"relaxed_in": "r2SCAN", "place": "the interior of C54-TiSi₂", "sort": "in place of Si", "height_over_the_boundary_A": 8.1, "neighbours": "5 Si at 2.53 to 2.80 Å and 5 Ti at 2.56 to 2.81 Å", "replaces_atom": 244, "counts_as_the_interface": false, "energy_eV": {"r2SCAN": 0.75}}], "change_in_an_electrons_potential_energy": {"about": "In r²SCAN, with the dopant on that lowest site: the median over the other atoms in slices of 4 Å, against the deep atoms of Si.", "height_over_the_boundary_A": [-30, -26, -22, -18, -14, -10, -6, -2, 2, 6, 10, 14], "eV": [0.0, 0.0, 0.0, 0.0, 0.0, 0.0, 0.0, 0.0, -0.01, -0.01, -0.01, -0.01]}, "structures": {"about": "Cartesian positions in Å, both relaxed in r²SCAN. The doped one has the lowest site at the interface, and began from PET-MAD's relaxed structure. Atoms count from 1.", "cell": [[7.6993, 0.0, 0.0], [0.0, 11.5489, 0.0], [0.0, 0.0, 60.6625]], "boundary_z": 38.3, "held_atoms": [1, 2, 9, 10, 17, 18, 25, 26, 33, 34, 41, 42, 49, 50, 51, 52, 53, 54, 55, 56, 57, 58, 59, 60, 203, 204, 205, 206, 219, 220, 221, 222, 235, 236, 237, 238, 251, 252, 253, 254], "clean": ["Si 1.613 9.619 7.873", "Si 1.961 11.544 9.159", "Si 3.881 7.694 10.517", "Si 3.844 9.618 11.877", "Si 5.769 5.768 13.237", "Si 5.772 7.693 14.598", "Si 7.697 3.843 15.958", "Si 7.697 5.767 17.319", "Si 1.613 1.920 7.873", "Si 1.961 3.844 9.159", "Si 3.881 11.543 10.518", "Si 3.844 1.919 11.877", "Si 5.769 9.618 13.237", "Si 5.772 11.542 14.598", "Si 7.697 7.692 15.958", "Si 7.697 9.617 17.319", "Si 1.613 5.769 7.873", "Si 1.961 7.694 9.159", "Si 3.881 3.844 10.517", "Si 3.844 5.769 11.877", "Si 5.769 1.918 13.237", "Si 5.772 3.843 14.597", "Si 7.697 11.542 15.958", "Si 7.697 1.918 17.319", "Si 5.462 9.619 7.874", "Si 5.810 11.544 9.159", "Si 0.032 7.694 10.517", "Si 7.694 9.618 11.877", "Si 1.920 5.768 13.237", "Si 1.922 7.693 14.597", "Si 3.847 3.843 15.957", "Si 3.847 5.767 17.319", "Si 5.462 1.920 7.873", "Si 5.811 3.844 9.159", "Si 0.032 11.543 10.517", "Si 7.694 1.919 11.877", "Si 1.920 9.618 13.237", "Si 1.922 11.542 14.597", "Si 3.847 7.692 15.958", "Si 3.847 9.617 17.319", "Si 5.462 5.769 7.874", "Si 5.810 7.694 9.159", "Si 0.032 3.844 10.517", "Si 7.694 5.769 11.877", "Si 1.920 1.918 13.237", "Si 1.922 3.843 14.597", "Si 3.847 11.542 15.958", "Si 3.847 1.918 17.318", "H 0.140 9.620 7.670", "H 2.180 9.618 6.500", "H 0.139 1.919 7.671", "H 2.179 1.920 6.500", "H 0.139 5.769 7.670", "H 2.180 5.769 6.500", "H 6.028 9.619 6.500", "H 3.989 9.619 7.672", "H 3.989 1.919 7.672", "H 6.028 1.919 6.500", "H 6.028 5.769 6.500", "H 3.989 5.769 7.673", "Si 1.922 1.918 18.679", "Si 1.922 3.842 20.042", "Si 3.847 11.541 21.400", "Si 3.848 1.915 22.763", "Si 5.773 9.617 24.120", "Si 5.771 11.537 25.488", "Si 7.699 7.697 26.848", "Si 7.698 9.619 28.219", "Si 1.932 5.773 29.555", "Si 1.918 7.683 30.941", "Si 3.842 3.825 32.275", "Si 1.922 5.766 18.680", "Si 1.922 7.691 20.041", "Si 3.847 3.842 21.404", "Si 3.848 5.766 22.766", "Si 5.772 1.914 24.126", "Si 5.774 3.837 25.489", "Si 7.696 11.537 26.847", "Si 0.001 1.908 28.211", "Si 1.924 9.614 29.587", "Si 1.938 11.531 30.966", "Si 3.855 7.686 32.285", "Si 1.922 9.616 18.680", "Si 1.923 11.542 20.039", "Si 3.847 7.690 21.402", "Si 3.847 9.617 22.761", "Si 5.773 5.765 24.128", "Si 5.775 7.696 25.483", "Si 0.002 3.836 26.849", "Si 0.001 5.767 28.201", "Si 1.923 1.901 29.579", "Si 1.928 3.847 30.904", "Si 3.872 0.005 32.345", "Si 5.771 1.918 18.679", "Si 5.771 3.842 20.041", "Si 7.696 11.542 21.398", "Si 7.696 1.914 22.763", "Si 1.921 9.619 24.119", "Si 1.923 11.538 25.488", "Si 3.843 7.698 26.831", "Si 3.843 9.607 28.213", "Si 5.761 5.772 29.539", "Si 5.775 7.672 30.925", "Si 7.695 3.896 32.238", "Si 5.772 5.767 18.680", "Si 5.772 7.691 20.041", "Si 7.696 3.840 21.403", "Si 7.696 5.765 22.763", "Si 1.922 1.913 24.123", "Si 1.921 3.838 25.482", "Si 3.847 11.536 26.853", "Si 3.846 1.913 28.212", "Si 5.768 9.608 29.574", "Si 5.761 11.537 30.927", "Si 7.689 7.646 32.308", "Si 5.771 9.616 18.679", "Si 5.771 11.542 20.038", "Si 7.696 7.691 21.402", "Si 7.696 9.619 22.759", "Si 1.921 5.765 24.123", "Si 1.918 7.695 25.477", "Si 3.844 3.836 26.844", "Si 3.842 5.775 28.182", "Si 5.775 1.917 29.570", "Si 5.760 3.863 30.905", "Si 7.678 11.518 32.282", "Si 3.830 5.750 33.620", "Si 5.869 1.981 35.017", "Si 5.734 3.862 36.501", "Si 0.124 11.241 37.838", "Si 3.899 9.591 33.672", "Si 5.705 5.711 35.012", "Si 5.696 7.583 36.441", "Si 7.649 4.513 37.838", "Si 3.860 1.950 33.712", "Si 5.806 9.567 35.093", "Si 5.909 0.021 36.325", "Si 0.091 7.155 37.721", "Si 0.005 5.739 33.724", "Si 1.812 1.990 34.929", "Si 1.864 3.818 36.444", "Si 3.823 0.622 37.142", "Si 7.676 9.575 33.644", "Si 1.980 5.737 35.074", "Si 1.965 7.712 36.377", "Si 3.824 2.926 37.617", "Si 7.666 1.963 33.528", "Si 1.930 9.582 34.946", "Si 1.792 0.007 36.178", "Si 3.771 7.650 37.939", "Ti 1.725 3.331 39.183", "Ti 4.665 9.131 40.071", "Si 3.154 7.198 40.528", "Si 3.262 5.378 38.974", "Si 2.482 4.306 41.379", "Ti 2.464 0.499 42.938", "Ti 5.565 6.344 43.834", "Si 4.046 4.374 44.209", "Si 4.740 5.311 41.680", "Si 3.982 2.467 42.602", "Ti 5.539 0.287 39.170", "Ti 0.909 6.141 40.026", "Si 6.990 4.340 40.477", "Si 7.066 2.334 39.066", "Si 6.293 1.379 41.383", "Ti 6.310 9.157 42.975", "Ti 1.717 3.456 43.843", "Si 0.180 1.515 44.238", "Si 0.859 2.430 41.706", "Si 0.127 11.156 42.688", "Ti 1.539 9.011 39.182", "Ti 4.736 3.364 40.068", "Si 3.208 1.419 40.447", "Si 3.116 11.001 39.068", "Si 2.390 10.050 41.391", "Ti 2.454 6.279 42.959", "Ti 5.562 0.557 43.862", "Si 4.027 10.153 44.234", "Si 4.690 11.066 41.708", "Si 3.981 8.251 42.633", "Ti 5.570 6.324 39.160", "Ti 0.888 0.459 40.163", "Si 7.080 10.033 40.670", "Si 6.706 9.175 38.554", "Si 6.286 7.250 41.322", "Ti 6.304 3.389 42.945", "Ti 1.711 9.206 43.854", "Si 0.184 7.255 44.225", "Si 0.868 8.129 41.669", "Si 0.132 5.358 42.611", "Si 3.283 1.521 45.115", "Ti 3.290 9.270 46.703", "Ti 6.403 3.544 47.595", "Si 4.872 1.588 47.964", "Si 5.558 2.528 45.438", "Si 4.819 11.232 46.355", "Si 4.126 10.286 48.872", "Ti 4.119 6.479 50.450", "Ti 7.243 0.750 51.350", "Si 5.714 10.343 51.711", "Si 6.411 11.287 49.181", "Si 5.654 8.439 50.104", "Si 4.971 7.536 52.580", "Ti 4.974 3.731 54.163", "Si 7.246 8.537 52.907", "Si 6.501 5.692 53.809", "Si 7.137 10.178 45.141", "Ti 7.141 6.381 46.703", "Ti 2.553 0.657 47.596", "Si 1.024 10.248 47.968", "Si 1.709 11.179 45.443", "Si 0.969 8.343 46.348", "Si 0.275 7.399 48.870", "Ti 0.271 3.592 50.449", "Ti 3.393 9.412 51.350", "Si 1.865 7.455 51.710", "Si 2.560 8.399 49.181", "Si 1.805 5.549 50.106", "Si 1.121 4.649 52.580", "Ti 1.124 0.843 54.163", "Si 3.396 5.649 52.907", "Si 2.651 2.805 53.809", "Si 3.284 7.298 45.125", "Ti 3.294 3.498 46.695", "Ti 6.403 9.315 47.602", "Si 4.873 7.357 47.967", "Si 5.558 8.289 45.449", "Si 4.818 5.463 46.340", "Si 4.127 4.511 48.867", "Ti 4.120 0.705 50.452", "Ti 7.243 6.523 51.352", "Si 5.715 4.566 51.711", "Si 6.410 5.513 49.181", "Si 5.655 2.664 50.102", "Si 4.971 1.762 52.580", "Ti 4.974 9.505 54.163", "Si 7.246 2.762 52.907", "Si 6.501 11.466 53.809", "Si 7.133 4.417 45.113", "Ti 7.140 0.613 46.700", "Ti 2.555 6.428 47.599", "Si 1.020 4.477 47.970", "Si 1.712 5.407 45.443", "Si 0.973 2.573 46.355", "Si 0.277 1.624 48.869", "Ti 0.271 9.368 50.449", "Ti 3.395 3.637 51.348", "Si 1.866 1.680 51.710", "Si 2.560 2.625 49.179", "Si 1.805 11.325 50.103", "Si 1.121 10.423 52.580", "Ti 1.124 6.618 54.163", "Si 3.396 11.424 52.907", "Si 2.651 8.579 53.809"], "doped": ["Si 1.613 9.619 7.815", "Si 1.961 11.544 9.101", "Si 3.881 7.693 10.462", "Si 3.841 9.618 11.822", "Si 5.765 5.767 13.183", "Si 5.766 7.692 14.545", "Si 7.690 3.842 15.907", "Si 7.688 5.766 17.270", "Si 1.613 1.920 7.815", "Si 1.961 3.844 9.101", "Si 3.880 11.543 10.462", "Si 3.841 1.918 11.822", "Si 5.766 9.617 13.184", "Si 5.766 11.541 14.546", "Si 7.690 7.691 15.908", "Si 7.688 9.615 17.270", "Si 1.613 5.769 7.815", "Si 1.961 7.694 9.101", "Si 3.881 3.843 10.461", "Si 3.841 5.768 11.822", "Si 5.765 1.918 13.184", "Si 5.766 3.842 14.545", "Si 7.690 11.541 15.908", "Si 7.688 1.917 17.269", "Si 5.462 9.619 7.816", "Si 5.810 11.544 9.101", "Si 0.031 7.693 10.461", "Si 7.691 9.618 11.822", "Si 1.916 5.767 13.183", "Si 1.916 7.692 14.545", "Si 3.840 3.842 15.907", "Si 3.838 5.766 17.270", "Si 5.462 1.920 7.816", "Si 5.811 3.844 9.101", "Si 0.031 11.543 10.461", "Si 7.691 1.918 11.822", "Si 1.916 9.617 13.184", "Si 1.916 11.541 14.545", "Si 3.840 7.691 15.907", "Si 3.838 9.615 17.269", "Si 5.462 5.769 7.816", "Si 5.810 7.694 9.101", "Si 0.031 3.843 10.461", "Si 7.691 5.768 11.822", "Si 1.916 1.918 13.184", "Si 1.916 3.842 14.545", "Si 3.840 11.541 15.907", "Si 3.838 1.917 17.269", "H 0.140 9.620 7.612", "H 2.180 9.619 6.442", "H 0.139 1.919 7.613", "H 2.179 1.920 6.442", "H 0.139 5.769 7.612", "H 2.180 5.769 6.442", "H 6.028 9.619 6.442", "H 3.989 9.619 7.614", "H 3.989 1.920 7.614", "H 6.028 1.920 6.442", "H 6.028 5.769 6.442", "H 3.989 5.769 7.615", "Si 1.913 1.916 18.631", "Si 1.911 3.840 19.995", "Si 3.835 11.540 21.355", "Si 3.833 1.914 22.719", "Si 5.758 9.616 24.077", "Si 5.753 11.536 25.445", "Si 7.681 7.693 26.805", "Si 7.676 9.615 28.175", "Si 1.913 5.773 29.518", "Si 1.892 7.686 30.901", "Si 3.820 3.826 32.241", "Si 1.913 5.765 18.632", "Si 1.911 7.689 19.995", "Si 3.835 3.839 21.358", "Si 3.834 5.764 22.721", "Si 5.757 1.912 24.083", "Si 5.757 3.836 25.447", "Si 7.677 11.535 26.807", "Si -0.019 1.906 28.173", "Si 1.900 9.612 29.542", "Si 1.915 11.526 30.923", "Si 3.825 7.690 32.248", "Si 1.913 9.614 18.632", "Si 1.911 11.540 19.993", "Si 3.835 7.688 21.357", "Si 3.833 9.615 22.717", "Si 5.759 5.762 24.084", "Si 5.758 7.693 25.440", "Si -0.016 3.834 26.810", "Si -0.018 5.765 28.163", "Si 1.903 1.900 29.541", "Si 1.908 3.846 30.868", "Si 3.849 -0.006 32.299", "Si 5.762 1.916 18.631", "Si 5.760 3.840 19.995", "Si 7.684 11.540 21.353", "Si 7.682 1.913 22.719", "Si 1.906 9.617 24.077", "Si 1.906 11.536 25.447", "Si 3.827 7.695 26.791", "Si 3.824 9.603 28.173", "Si 5.743 5.769 29.503", "Si 5.752 7.667 30.893", "Si 7.676 3.892 32.206", "Si 5.762 5.765 18.632", "Si 5.760 7.690 19.994", "Si 7.684 3.838 21.357", "Si 7.682 5.763 22.719", "Si 1.907 1.911 24.081", "Si 1.905 3.836 25.442", "Si 3.830 11.533 26.813", "Si 3.828 1.910 28.175", "Si 5.748 9.601 29.536", "Si 5.743 11.529 30.890", "Si 7.667 7.643 32.277", "Si 5.762 9.614 18.631", "Si 5.760 11.540 19.992", "Si 7.684 7.689 21.357", "Si 7.682 9.617 22.715", "Si 1.906 5.763 24.081", "Si 1.902 7.692 25.436", "Si 3.828 3.833 26.805", "Si 3.824 5.772 28.145", "Si 5.755 1.913 29.535", "Si 5.740 3.860 30.871", "Si 7.661 11.513 32.248", "Si 3.787 5.757 33.582", "Si 5.838 1.986 34.967", "Si 5.661 3.872 36.417", "Si 0.126 11.311 37.811", "Si 3.878 9.591 33.644", "Si 5.662 5.735 34.965", "Si 5.690 7.597 36.419", "Ga 7.577 4.511 37.787", "Si 3.839 1.936 33.661", "Si 5.789 9.576 35.067", "Si 5.900 0.040 36.292", "Si 0.070 7.239 37.743", "Si -0.025 5.735 33.694", "Si 1.803 1.972 34.890", "Si 1.897 3.774 36.422", "Si 3.815 0.617 37.129", "Si 7.658 9.572 33.615", "Si 1.944 5.713 35.056", "Si 1.950 7.692 36.366", "Si 3.819 2.927 37.575", "Si 7.649 1.958 33.495", "Si 1.910 9.561 34.924", "Si 1.794 -0.006 36.143", "Si 3.771 7.658 37.918", "Ti 1.760 3.327 39.163", "Ti 4.669 9.137 40.066", "Si 3.166 7.202 40.520", "Si 3.261 5.393 38.951", "Si 2.486 4.317 41.366", "Ti 2.475 0.505 42.932", "Ti 5.572 6.346 43.826", "Si 4.054 4.377 44.199", "Si 4.749 5.309 41.665", "Si 3.998 2.469 42.595", "Ti 5.540 0.265 39.165", "Ti 0.925 6.176 40.031", "Si 7.015 4.352 40.445", "Si 7.092 2.275 39.098", "Si 6.306 1.366 41.383", "Ti 6.318 9.156 42.976", "Ti 1.723 3.459 43.829", "Si 0.189 1.520 44.234", "Si 0.874 2.438 41.679", "Si 0.136 11.158 42.691", "Ti 1.544 9.022 39.189", "Ti 4.745 3.368 40.030", "Si 3.227 1.420 40.440", "Si 3.118 11.006 39.063", "Si 2.404 10.050 41.395", "Ti 2.466 6.279 42.950", "Ti 5.573 0.558 43.860", "Si 4.036 10.155 44.231", "Si 4.699 11.064 41.709", "Si 3.990 8.253 42.629", "Ti 5.580 6.327 39.144", "Ti 0.908 0.444 40.167", "Si 7.089 10.027 40.679", "Si 6.712 9.249 38.540", "Si 6.295 7.254 41.309", "Ti 6.320 3.389 42.932", "Ti 1.719 9.208 43.855", "Si 0.191 7.256 44.220", "Si 0.877 8.137 41.674", "Si 0.139 5.367 42.601", "Si 3.292 1.525 45.109", "Ti 3.297 9.271 46.699", "Ti 6.408 3.548 47.591", "Si 4.877 1.592 47.963", "Si 5.568 2.529 45.433", "Si 4.825 11.235 46.353", "Si 4.128 10.288 48.869", "Ti 4.122 6.480 50.448", "Ti 7.244 0.751 51.348", "Si 5.715 10.344 51.710", "Si 6.414 11.287 49.179", "Si 5.657 8.439 50.103", "Si 4.971 7.536 52.580", "Ti 4.974 3.731 54.163", "Si 7.246 8.537 52.907", "Si 6.501 5.692 53.809", "Si 7.145 10.178 45.141", "Ti 7.148 6.380 46.699", "Ti 2.559 0.658 47.594", "Si 1.027 10.252 47.966", "Si 1.718 11.183 45.437", "Si 0.976 8.342 46.349", "Si 0.280 7.400 48.869", "Ti 0.274 3.593 50.448", "Ti 3.395 9.412 51.350", "Si 1.867 7.455 51.710", "Si 2.564 8.399 49.180", "Si 1.808 5.551 50.103", "Si 1.121 4.649 52.580", "Ti 1.124 0.843 54.163", "Si 3.396 5.649 52.907", "Si 2.651 2.805 53.809", "Si 3.291 7.298 45.120", "Ti 3.303 3.500 46.691", "Ti 6.407 9.317 47.601", "Si 4.879 7.357 47.964", "Si 5.565 8.288 45.449", "Si 4.824 5.464 46.334", "Si 4.130 4.513 48.864", "Ti 4.123 0.707 50.449", "Ti 7.245 6.524 51.350", "Si 5.717 4.567 51.711", "Si 6.413 5.513 49.181", "Si 5.659 2.665 50.101", "Si 4.971 1.762 52.580", "Ti 4.974 9.505 54.163", "Si 7.246 2.762 52.907", "Si 6.501 11.466 53.809", "Si 7.137 4.422 45.103", "Ti 7.148 0.616 46.694", "Ti 2.560 6.428 47.595", "Si 1.025 4.478 47.966", "Si 1.719 5.405 45.438", "Si 0.982 2.574 46.350", "Si 0.281 1.627 48.864", "Ti 0.274 9.369 50.448", "Ti 3.396 3.638 51.347", "Si 1.868 1.681 51.710", "Si 2.565 2.625 49.177", "Si 1.808 11.326 50.102", "Si 1.121 10.423 52.580", "Ti 1.124 6.618 54.163", "Si 3.396 11.424 52.907", "Si 2.651 8.579 53.809"]}, "notes_on_the_results": {"warnings": ["In r²SCAN a site about halfway to the interior of Si differs from the like site there by −0.12 eV, so that reference depends on its depth or its neighbours."]}, "run_times": ["r²SCAN relaxation in our DFT code, 33 runs (254 to 255 atoms): 343 to 829 s each on 16 vCPUs (AMD EPYC).", "search of the dopant's sites with the learned potential PET-MAD (254 atoms): 1,286 s on 16 vCPUs (AMD EPYC).", "r²SCAN single point in our DFT code, 16 runs (2 to 254 atoms): 3 to 870 s each on 16 vCPUs (AMD EPYC).", "r²SCAN single point in our DFT code, 15 runs (254 to 508 atoms): 232 to 753 s each on 32 vCPUs (AMD EPYC).", "run in our DFT code that needed a larger machine, 2 runs (254 atoms): 326 to 378 s each on 16 vCPUs (AMD EPYC).", "HSE06 single point in our DFT code, 12 runs (254 atoms): 152 to 468 s each on 32 vCPUs (AMD EPYC).", "r²SCAN relaxation in our DFT code, 4 runs (508 atoms): 799 to 870 s each on 32 vCPUs (AMD EPYC).", "r²SCAN band edges of a bulk crystal in our DFT code, 2 runs (2 atoms): 5 s each on 16 vCPUs (AMD EPYC).", "HSE06 band edges of a bulk crystal in our DFT code (2 atoms): 7 s on 16 vCPUs (AMD EPYC)."]}